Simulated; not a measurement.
{"formula": "Cs2NaAlF6", "space_group": "R-3m", "property": "Seebeck coefficient against doping and temperature", "of": {"carriers": "electrons"}, "method": {"name": "Boltzmann equation at a constant relaxation time, on r²SCAN's bands with spin–orbit coupling", "program": "The DFT code and BoltzTraP2 26.3.1", "known_error": "In our only tests with gaps over 1 eV in r²SCAN, on three oxides and TiCoSb, whose gaps reach 2.2 eV, it fell short of all 14 measured coefficients, typically by a third. Our checks add no k-points between the lines that a note describes, so a value can occasionally be off by several times what they show, above all where many bands cross near an edge, as in a supercell."}, "notes": ["Each mass is that of one parabolic band with as many electrons and the same conductivity or Seebeck coefficient.", "The values without an axis are for grains of all orientations side by side.", "While one sign of carrier conducts, the coefficient depends on how the relaxation time changes with energy, and not on its length. The second set of values has scattering in proportion to the density of states, which in doped crystals missed measurements by more, nearly always falling short, and sometimes had the wrong sign.", "The highest power factor is sought among the dopings of 10¹⁷ to 10²¹ per cm³ that give the coefficient the carriers' own sign, and leave the Fermi level within 0.5 eV of the gap.", "Doping only moves the Fermi level in the static crystal's bands, which is crude at 10²¹ per cm³. Phonon drag and polarons are left out, and whether the crystal can be so doped or so heated isn't calculated.", "The remaining notes are on the crystal's structure and ground state.", "The gap of a halide in r²SCAN is typically 25 to 35% too narrow, by our tests."], "caution": "Some of these results are doubtful; see the notes after them.", "values": {"net_doping_per_cm3": [1e+18, 1e+19, 1e+20, 1e+21], "seebeck_coefficient_microvolt_per_K": {"300 K": [-397, -207, -65, null], "600 K": [-487, -292, -119, null], "900 K": [-540, -343, -160, null]}, "seebeck_coefficient_with_scattering_by_density_of_states_microvolt_per_K": {"300 K": [-353, -167, -41, null], "600 K": [-440, -246, -82, null], "900 K": [-490, -294, -115, null]}, "seebeck_coefficient_by_axis_microvolt_per_K": {"a": {"300 K": [-397, -207, -66, null], "600 K": [-488, -292, -120, null], "900 K": [-541, -345, -162, null]}, "c": {"300 K": [-397, -207, -65, null], "600 K": [-487, -291, -118, null], "900 K": [-537, -340, -155, null]}}, "conductivity_over_relaxation_time_1e18_per_ohm_m_s": {"300 K": [0.058, 0.58, 5.5, null], "600 K": [0.057, 0.56, 5.4, null], "900 K": [0.055, 0.55, 5.3, null]}, "conductivity_over_relaxation_time_by_axis_1e18_per_ohm_m_s": {"a": {"300 K": [0.057, 0.57, 5.5, null], "600 K": [0.056, 0.56, 5.4, null], "900 K": [0.054, 0.54, 5.2, null]}, "c": {"300 K": [0.06, 0.6, 5.7, null], "600 K": [0.058, 0.58, 5.6, null], "900 K": [0.056, 0.56, 5.3, null]}}, "fermi_level_above_the_conduction_band_bottom_eV": {"300 K": [-0.05, 0.01, 0.16, null], "600 K": [-0.16, -0.04, 0.14, null], "900 K": [-0.29, -0.11, 0.12, null]}, "conductivity_mass_in_electron_masses": {"300 K": [0.48, 0.49, 0.51, null], "600 K": [0.5, 0.5, 0.52, null], "900 K": [0.52, 0.52, 0.54, null]}, "seebeck_mass_in_electron_masses": {"300 K": [0.47, 0.47, 0.48, null], "600 K": [0.48, 0.48, 0.48, null], "900 K": [0.48, 0.48, 0.48, null]}, "highest_power_factor_over_relaxation_time_1e10_W_per_m_K2_s": {"300 K": 2.8, "600 K": 7.8, "900 K": 13}, "doping_at_that_power_factor_per_cm3": {"300 K": 3e+19, "600 K": 8e+19, "900 K": 1e+20}, "seebeck_coefficient_at_that_power_factor_microvolt_per_K": {"300 K": -135, "600 K": -136, "900 K": -143}, "gap_of_these_bands_eV": 7.97}, "structure": {"cell": {"a": 6.168, "c": 29.746}, "sites": [["Cs", "6c", 0, 0, 0.128], ["Cs", "6c", 0, 0, 0.2808], ["Na", "6c", 0, 0, 0.402], ["Al", "3a", 0, 0, 0], ["Al", "3b", 0, 0, 0.5], ["F", "18h", 0.1368, 0.8632, 0.4635], ["F", "18h", 0.1411, 0.8589, 0.035]], "relaxed_in": "r²SCAN", "starting_structure": "a measured one from the Crystallography Open Database"}, "ground_state": {"method": "r²SCAN", "program": "dft", "energy_above_hull_meV_per_atom": 0, "magnetic_order": "none"}, "notes_on_the_results": {"notes": ["The bands have a gap of 7.97 eV, against a gap of 7.97 eV without spin–orbit coupling.", "Within 0.3 eV of their bottom, the conduction bands have minima at Γ (one valley).", "The sums count the calculated bands' states within 1.2 eV of the band edges, with BoltzTraP2's limit on the Fermi function's argument (fd._FD_XMAX) set to 60. For the second set, our script finds the mean squared velocity at each energy in bins of 0.005 meV, on up to eight randomly shifted k-meshes.", "BoltzTraP2 interpolated the bands from 146 k-points that symmetry leaves distinct, and misses further points near the edges by about 1 meV. The crystal's lattice planes lie up to 9.9 Å apart, so each k-point near a band edge was put on a line of 12 across the zone, at right angles to those planes. As a check, the sums were repeated with lines of half as many, and with a Fourier series that is smoother from one line to the next, each time with other random shifts. That changes the given tables of Seebeck coefficients and conductivities by 1% or less, with a coefficient's size taken as at least 86 μV/K and at most 500.", "A null Seebeck coefficient at one doping is where the Fermi level would lie over 0.5 eV beyond the gap, which wasn't calculated.", "The remaining notes are on the crystal's structure and ground state.", "Learned potentials relaxed some other structures of this formula and put them higher, and DFT didn't calculate them, so one may still be lower."]}, "run_times": {"this_property": ["r²SCAN+SOC single point with band energies, 3 runs (20 atoms, 32 k-points): from 8 s (bands at 22 k-points) to 42 s (bands at 16 k-points) on 16 vCPUs, summing to 83 s.", "r²SCAN+SOC single point with band energies (20 atoms, 32 k-points, bands at 98 k-points): 4.3 min on 16 vCPUs (Intel Xeon).", "BoltzTraP2, band interpolation and Boltzmann transport, 3 runs (20 atoms, 24 bands): from 40 s to 57 s (both of those: 146 irreducible k-points) on 4 vCPUs (AMD EPYC), summing to 2.3 min.", "BoltzTraP2, band interpolation and search for valleys (20 atoms, 24 bands, 54 irreducible k-points): 3 s on 4 vCPUs (AMD EPYC).", "Together these used 1.7 vCPU-hours."]}}